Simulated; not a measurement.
{"material": "amorphous SiO₂/largely crystalline HfO₂ with an oxide layer of 50% Hg and 50% La", "family": "dipole layers between amorphous silica and largely crystalline hafnia", "design": {"dopant": "La", "codopant": "Hg", "share": 50}, "added_cations_1e14_per_cm2": {"Hg": 3.63, "La": 3.63}, "method": "Learned potentials made this structure. NEP89 quenched the two films, and PET-MAD relaxed them, and then, with every mass set to 25 u, melted the middle of the stack at 5000 K, held it at 3200 K for 4.5 ps, cooled it to 1400 K in 9 ps and then to 100 K, and relaxed it. r²SCAN at 500 eV (PAW, Γ point, dipole correction) then relaxed it for up to 12 steps, towards 0.12 eV/Å. Atoms tagged 0 stayed where the potentials put them, and those tagged 2 moved as one body. The undoped stacks' and crystalline oxides' values were calculated beforehand in the DFT code, with the same PAW files. A threshold shift is the vacuum step of a blank, which is the same stack with a layer of HfO₂, less this stack's.", "check_against_measurements": "This method missed its check: for six elements, differences between mean shifts were 0.32 V off, where 0.25 was allowed and predicting no change gives 0.44. That supports a large change's direction, and not its size. The other quantities are unchecked. No measured shift was compared for Hg.", "limits": "There is no silicon channel, gate metal or fixed charge, and the layer was put at the interface by hand. The potentials have no explicit long-range electrostatics. PET-MAD's energies favour large dipoles more than r²SCAN's do, so it probably exaggerates differences between layers. The slab's free faces can set its gap. The melt's height is fixed by an assumed volume for each oxide, which the added thickness mostly repeats.", "note": "This is one small glass. Its step scatters from glass to glass by 0.6 to 1.2 V, depending on the layer, so only the mean of many is a prediction. A state's shares are as the DFT code divides it among the atoms, and another division would give other shares.", "zero_of_the_shifts": "The blank only adds HfO₂ to HfO₂, which should shift nothing, yet its vacuum step lies 0.26 ± 0.05 V from that of the stack with no layer, for an unknown cause. So the zero of these shifts is unsure by about that much, and those from the blank were mostly more negative than the measured ones.", "r2SCAN": {"vacuum_step_hafnia_less_silica_eV": -0.783, "slab_gap_eV": 2.808, "highest_filled_state_shares": {"O": 0.95, "Si": 0.0, "Hf": 0.04, "Hg": 0.0, "La": 0.0}, "lowest_empty_state_shares": {"O": 0.54, "Si": 0.02, "Hf": 0.06, "Hg": 0.36, "La": 0.02}, "threshold_shift_V": -0.809, "largest_force_left_eV_per_angstrom": 0.395, "dopants": {"Hg": {"effective_coordination_number": 2.88, "oxygen_bond_angstrom": 2.143, "share_of_its_oxygens_on_Si": 0.54, "share_of_its_oxygens_on_Hf": 0.62}, "La": {"effective_coordination_number": 5.45, "oxygen_bond_angstrom": 2.479, "share_of_its_oxygens_on_Si": 0.4, "share_of_its_oxygens_on_Hf": 0.6}}, "Si_O_Si_bridges": 42, "oxygens_on_one_Si": 12, "O_O_bonds": 0}, "structure_from_the_learned_potentials": {"cell_angstrom": [10.5, 10.5, 29.0], "elements": "O O O Si O O Si O O Si Si Si O O Si Si O Si O Si O Si Si Si O O Si O Si O O O Si Si O O Si O O Si O O Si O O O O O O O O O O Si O Si Si O O Si O O O O O O O O Si O O O O O O O Hf Hf Hf Hf Hf Hf O Hf O Hf O O O O Hf O Hf O O O Hf O O Hf O O O O O O Hf Hf O O O O Hf Hf O O O O O O O O O O Hf O O O O O Hf Hf Hf Hf O Hf O Hf O O O O O Hf Hg La O O Hg O O Hg La La O O O O O La Hg O", "tags": "100100001000001110111101111100100010100001000010111100110001100001110101211222212111111212221122221122111111212121212111212221212211222212121221111111111111111111", "positions_angstrom": [[1.706, 9.996, 12.706], [1.394, 6.51, 7.336], [8.62, 4.161, 5.079], [0.355, 6.359, 10.911], [8.257, 10.079, 8.618], [5.277, 7.773, 5.55], [3.845, 8.242, 6.118], [9.301, 0.424, 6.517], [5.388, 8.148, 10.146], [4.896, 7.31, 8.829], [1.675, 0.043, 8.704], [8.517, 4.153, 8.206], [9.757, 8.275, 7.25], [2.667, 0.768, 7.667], [8.544, 10.142, 10.252], [7.004, 2.333, 10.949], [3.248, 1.946, 12.634], [6.628, 7.547, 6.404], [4.118, 6.026, 9.485], [0.906, 0.297, 11.488], [4.044, 2.122, 9.847], [7.112, 2.574, 14.695], [4.367, 3.67, 6.121], [6.516, 7.944, 11.338], [7.908, 0.998, 10.897], [9.656, 5.393, 11.438], [8.094, 5.16, 11.034], [0.434, 7.384, 12.198], [2.022, 5.938, 5.953], [6.277, 7.185, 7.971], [7.834, 8.848, 10.937], [3.202, 4.806, 5.987], [3.911, 0.792, 6.656], [8.727, 9.536, 7.168], [7.713, 3.672, 11.565], [3.847, 7.892, 7.722], [0.107, 6.919, 13.753], [3.892, 2.138, 5.698], [4.679, 3.568, 7.711], [0.535, 7.675, 8.056], [0.061, 2.708, 6.247], [7.099, 1.201, 13.883], [7.195, 4.681, 5.749], [7.486, 8.92, 6.336], [1.434, 8.998, 8.3], [0.747, 5.16, 5.236], [1.059, 7.916, 14.707], [3.81, 9.864, 5.876], [0.048, 7.129, 9.526], [6.537, 2.634, 9.41], [6.024, 8.521, 12.75], [2.968, 3.281, 15.342], [7.202, 4.192, 7.287], [10.064, 4.243, 5.898], [8.637, 3.181, 14.661], [3.4, 5.614, 10.901], [5.148, 2.332, 8.639], [7.341, 6.294, 5.688], [0.371, 0.977, 8.503], [4.134, 2.557, 11.438], [2.026, 0.168, 10.272], [2.702, 7.331, 5.364], [9.688, 4.899, 7.349], [8.979, 2.593, 8.323], [5.714, 4.137, 5.271], [1.758, 5.563, 10.742], [3.887, 4.172, 11.41], [8.165, 5.069, 9.443], [9.943, 1.676, 7.371], [7.09, 6.377, 11.427], [5.21, 1.019, 7.652], [0.472, 1.712, 12.072], [10.023, 0.814, 23.921], [3.236, 1.714, 20.272], [1.4, 5.544, 18.287], [1.274, 3.207, 21.906], [3.027, 4.624, 22.387], [1.274, 1.961, 23.493], [8.28, 7.206, 23.497], [0.956, 9.579, 16.029], [6.526, 4.625, 22.386], [8.09, 1.078, 19.756], [8.001, 0.278, 17.959], [7.287, 5.087, 18.837], [3.549, 3.38, 17.989], [1.457, 0.946, 19.936], [6.694, 9.827, 20.33], [8.285, 8.455, 21.914], [8.731, 2.864, 19.015], [1.276, 5.734, 22.106], [10.027, 9.87, 22.4], [1.278, 8.456, 21.913], [10.295, 4.073, 18.471], [8.859, 5.21, 17.507], [10.03, 8.502, 23.876], [3.025, 8.504, 23.869], [8.275, 1.959, 23.491], [3.024, 3.257, 23.862], [6.769, 6.945, 19.256], [4.82, 3.587, 16.174], [10.024, 3.255, 23.867], [4.775, 0.486, 22.103], [9.06, 7.144, 14.195], [5.005, 9.516, 18.306], [6.095, 1.69, 19.156], [3.406, 4.672, 20.226], [5.529, 8.3, 19.835], [2.124, 2.21, 16.954], [4.777, 5.738, 22.098], [6.751, 2.271, 16.316], [6.523, 3.255, 23.857], [5.663, 2.124, 11.816], [3.024, 9.872, 22.396], [6.062, 0.53, 17.297], [3.03, 6.061, 23.915], [6.37, 4.252, 20.347], [8.278, 0.482, 22.107], [9.953, 5.216, 20.119], [4.289, 1.452, 16.552], [1.758, 0.348, 17.872], [3.025, 0.816, 23.918], [3.664, 7.373, 19.046], [1.273, 0.484, 22.108], [4.773, 3.212, 21.903], [6.525, 9.873, 22.395], [9.591, 10.041, 15.573], [6.527, 6.062, 23.914], [1.669, 0.911, 15.316], [8.281, 3.207, 21.905], [8.278, 5.735, 22.103], [2.998, 9.156, 18.146], [4.662, 2.959, 19.84], [4.774, 1.962, 23.487], [4.778, 7.208, 23.493], [10.026, 6.06, 23.919], [10.027, 4.622, 22.391], [5.762, 4.579, 17.767], [1.277, 7.207, 23.498], [0.374, 3.2, 16.47], [6.528, 8.504, 23.867], [9.986, 0.198, 20.223], [4.776, 8.46, 21.911], [6.523, 0.815, 23.916], [3.344, 5.44, 18.406], [2.826, 8.408, 12.218], [0.587, 7.2, 19.801], [1.096, 2.584, 18.829], [5.906, 3.661, 14.476], [9.319, 1.58, 16.496], [1.084, 8.365, 17.764], [10.075, 10.054, 10.818], [8.802, 5.236, 15.272], [3.95, 0.351, 14.465], [1.18, 3.028, 13.734], [5.98, 9.939, 15.633], [0.677, 5.428, 14.034], [2.579, 9.68, 20.101], [3.053, 9.217, 16.077], [3.768, 6.663, 12.082], [7.655, 9.498, 14.137], [2.607, 6.591, 15.341], [3.994, 5.598, 16.389]]}, "structure_after_r2SCAN": {"cell_angstrom": [10.5, 10.5, 29.0], "elements": "O O O Si O O Si O O Si Si Si O O Si Si O Si O Si O Si Si Si O O Si O Si O O O Si Si O O Si O O Si O O Si O O O O O O O O O O Si O Si Si O O Si O O O O O O O O Si O O O O O O O Hf Hf Hf Hf Hf Hf O Hf O Hf O O O O Hf O Hf O O O Hf O O Hf O O O O O O Hf Hf O O O O Hf Hf O O O O O O O O O O Hf O O O O O Hf Hf Hf Hf O Hf O Hf O O O O O Hf Hg La O O Hg O O Hg La La O O O O O La Hg O", "tags": "100100001000001110111101111100100010100001000010111100110001100001110101211222212111111212221122221122111111212121212111212221212211222212121221111111111111111111", "positions_angstrom": [[1.592, 9.914, 12.701], [1.394, 6.51, 7.336], [8.62, 4.161, 5.079], [0.397, 6.294, 10.849], [8.257, 10.079, 8.618], [5.277, 7.773, 5.55], [3.845, 8.242, 6.118], [9.301, 0.424, 6.517], [5.367, 8.173, 10.143], [4.896, 7.31, 8.829], [1.675, 0.043, 8.704], [8.517, 4.153, 8.206], [9.757, 8.275, 7.25], [2.667, 0.768, 7.667], [8.566, 10.17, 10.23], [7.046, 2.352, 10.925], [3.339, 1.775, 12.512], [6.628, 7.547, 6.404], [4.175, 5.993, 9.473], [0.915, 0.265, 11.457], [4.035, 2.097, 9.806], [7.827, 2.46, 14.327], [4.367, 3.67, 6.121], [6.501, 8.019, 11.334], [7.995, 1.071, 10.788], [9.656, 5.399, 11.384], [8.085, 5.209, 11.012], [0.57, 7.313, 12.105], [2.022, 5.938, 5.953], [6.277, 7.185, 7.971], [7.829, 8.91, 10.946], [3.202, 4.806, 5.987], [3.911, 0.792, 6.656], [8.727, 9.536, 7.168], [7.667, 3.726, 11.523], [3.847, 7.892, 7.722], [0.362, 6.813, 13.675], [3.892, 2.138, 5.698], [4.679, 3.568, 7.711], [0.535, 7.675, 8.056], [0.061, 2.708, 6.247], [7.539, 1.102, 13.523], [7.195, 4.681, 5.749], [7.486, 8.92, 6.336], [1.434, 8.998, 8.3], [0.747, 5.16, 5.236], [1.471, 7.769, 14.487], [3.81, 9.864, 5.876], [0.052, 7.093, 9.494], [6.524, 2.661, 9.407], [6.019, 8.7, 12.717], [3.462, 3.43, 15.086], [7.202, 4.192, 7.287], [10.064, 4.243, 5.898], [9.274, 3.167, 13.997], [3.423, 5.566, 10.87], [5.148, 2.332, 8.639], [7.341, 6.294, 5.688], [0.371, 0.977, 8.503], [4.173, 2.505, 11.379], [2.048, 0.101, 10.264], [2.702, 7.331, 5.364], [9.688, 4.899, 7.349], [8.979, 2.593, 8.323], [5.714, 4.137, 5.271], [1.793, 5.477, 10.644], [3.916, 4.124, 11.412], [8.136, 5.1, 9.416], [9.943, 1.676, 7.371], [7.102, 6.453, 11.433], [5.21, 1.019, 7.652], [0.516, 1.709, 11.934], [10.789, 0.826, 23.592], [4.011, 1.721, 19.998], [2.092, 5.537, 17.95], [2.04, 3.219, 21.576], [3.792, 4.636, 22.057], [2.04, 1.974, 23.163], [9.046, 7.218, 23.167], [1.558, 9.591, 15.538], [7.292, 4.638, 22.056], [8.863, 0.949, 19.479], [8.7, 0.11, 17.72], [7.821, 5.29, 18.457], [4.293, 3.368, 17.66], [2.264, 0.94, 19.615], [7.374, 9.857, 20.006], [9.051, 8.468, 21.584], [9.577, 2.69, 18.754], [2.042, 5.747, 21.776], [10.793, 9.883, 22.07], [2.043, 8.468, 21.583], [10.985, 4.045, 18.308], [9.556, 5.31, 17.37], [10.796, 8.515, 23.546], [3.791, 8.517, 23.54], [9.041, 1.972, 23.162], [3.789, 3.269, 23.532], [7.243, 7.094, 18.891], [5.339, 3.696, 15.759], [10.79, 3.268, 23.537], [5.54, 0.498, 21.773], [9.374, 7.096, 14.178], [5.64, 9.635, 17.921], [6.845, 1.721, 18.79], [4.168, 4.694, 19.892], [6.05, 8.468, 19.502], [2.743, 2.263, 16.642], [5.543, 5.751, 21.768], [7.865, 2.107, 15.956], [7.289, 3.268, 23.527], [5.7, 2.044, 11.777], [3.789, 9.885, 22.066], [6.819, 0.595, 16.983], [3.796, 6.074, 23.585], [7.121, 4.311, 19.963], [9.043, 0.495, 21.777], [10.756, 5.238, 19.882], [5.166, 1.572, 16.03], [2.637, 0.435, 17.602], [3.791, 0.828, 23.588], [4.252, 7.407, 18.628], [2.039, 0.496, 21.778], [5.538, 3.225, 21.573], [7.291, 9.886, 22.065], [10.159, 10.025, 15.199], [7.293, 6.075, 23.584], [2.145, 1.006, 15.097], [9.047, 3.219, 21.575], [9.044, 5.748, 21.773], [3.673, 9.185, 17.646], [5.409, 2.96, 19.505], [5.54, 1.974, 23.157], [5.544, 7.221, 23.163], [10.792, 6.073, 23.589], [10.793, 4.634, 22.061], [6.434, 4.653, 17.304], [2.043, 7.22, 23.168], [0.902, 3.184, 16.26], [7.294, 8.517, 23.537], [10.782, 0.11, 19.907], [5.542, 8.473, 21.581], [7.289, 0.828, 23.586], [4.024, 5.45, 18.079], [2.838, 8.415, 12.174], [1.367, 7.292, 19.438], [1.874, 2.626, 18.559], [6.582, 3.527, 14.235], [10.02, 1.46, 16.355], [1.713, 8.498, 17.34], [10.078, 10.011, 10.805], [9.382, 4.827, 15.341], [4.964, 0.253, 14.015], [1.428, 2.918, 13.598], [6.76, 9.861, 15.395], [0.945, 5.325, 13.89], [3.393, 9.657, 19.75], [3.669, 9.275, 15.598], [3.775, 6.642, 12.029], [8.315, 9.317, 13.888], [3.006, 6.438, 15.059], [4.57, 5.671, 16.036]]}, "run_times": ["melt and quench of 2 cells with the learned potential PET-MAD, 64 runs (162 atoms): 2,483 to 5,645 s each on 4 vCPUs (AMD EPYC, Intel Xeon).", "r²SCAN relaxation, 117 runs (162 atoms): 129 to 1,489 s each on 16 vCPUs (AMD EPYC, Intel Xeon).", "HSE06 single point, 3 runs (162 atoms): 426 to 849 s each on 16 vCPUs (AMD EPYC, Intel Xeon)."]}